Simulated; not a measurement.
{"formula": "C12H21NO", "space_group": "P2_1", "property": "band gap", "method": {"name": "HSE06, without phonons or spin–orbit coupling, but for the values that name the coupling", "program": "dft", "known_error": "In our tests on crystals of molecules or rare-gas atoms, HSE06's gap was 2 to 4.6 eV narrower than our G₀W₀'s and 3.8 narrower than one measured band gap, though 0.3 above one edge of absorption."}, "notes": ["HSE06's band edges were sought on its k-mesh, at points where the ground state's bands lie at or near their edges, and where its own levels pointed to a narrower gap. So a place that symmetry doesn't fix is usually taken from those bands, and is only rough.", "Coordinates of k are in the reciprocal axes of the conventional cell."], "structure": {"cell": {"a": 6.193, "b": 10.384, "c": 8.465, "beta": 102.46}, "sites": [["C", "2a", 0.0251, 0, 0.4093], ["C", "2a", 0.0479, 0.5078, 0.7718], ["C", "2a", 0.1304, 0.4375, 0.5012], ["C", "2a", 0.1366, 0.6254, 0.0921], ["C", "2a", 0.2201, 0.0458, 0.4882], ["C", "2a", 0.2188, 0.7338, 0.7679], ["C", "2a", 0.2485, 0.5952, 0.827], ["C", "2a", 0.2568, 0.6878, 0.2483], ["C", "2a", 0.4045, 0.7862, 0.1878], ["C", "2a", 0.3874, 0.3087, 0.1977], ["C", "2a", 0.4097, 0.8067, 0.8765], ["C", "2a", 0.4591, 0.7235, 0.0372], ["H", "2a", 0.0096, 0.6918, 0.0267], ["H", "2a", 0.089, 0.043, 0.1774], ["H", "2a", 0.071, 0.4478, 0.3711], ["H", "2a", 0.0545, 0.5348, 0.1082], ["H", "2a", 0.062, 0.7719, 0.7874], ["H", "2a", 0.0902, 0.4111, 0.822], ["H", "2a", 0.1471, 0.3344, 0.5289], ["H", "2a", 0.1447, 0.7313, 0.3167], ["H", "2a", 0.2191, 0.745, 0.6396], ["H", "2a", 0.2691, 0.039, 0.6191], ["H", "2a", 0.249, 0.356, 0.1164], ["H", "2a", 0.2968, 0.4786, 0.5349], ["H", "2a", 0.3142, 0.8755, 0.1526], ["H", "2a", 0.335, 0.0901, 0.4243], ["H", "2a", 0.3566, 0.6157, 0.325], ["H", "2a", 0.3351, 0.2111, 0.2193], ["H", "2a", 0.3902, 0.5527, 0.787], ["H", "2a", 0.3678, 0.1923, 0.9396], ["H", "2a", 0.4236, 0.3606, 0.3126], ["H", "2a", 0.4769, 0.9892, 0.9295], ["H", "2a", 0.4474, 0.3094, 0.7214], ["O", "2a", 0.3416, 0.9345, 0.8981], ["N", "2a", 0.3166, 0.6059, 0.0052]], "relaxed_in": "r²SCAN+rVV10", "starting_structure": "a measured one from the Crystallography Open Database"}, "values": {"band_gap_eV": 5.32, "gap_type": "indirect", "valence_top_at": "zone-boundary point k = (0, 0, 0.5)", "conduction_bottom_at": "zone-boundary point k = (0.5, 0, 0)", "least_direct_gap_eV": 5.51, "least_direct_gap_at": "near k = (0.33, 0, −0.11)", "band_gap_with_spin_orbit_eV": 5.32}, "ground_state": {"method": "r²SCAN+rVV10", "program": "dft", "energy_above_hull_meV_per_atom": 119, "band_gap_eV": 4.18, "magnetic_order": "none"}, "notes_on_the_results": {"notes": ["Spin–orbit coupling doesn't change the gap in r²SCAN on this structure, and so is taken not to change HSE06's.", "The remaining notes are on the crystal's structure and ground state.", "Its volume ends 7% smaller than in the measured structure from which it began. The calculation leaves out thermal and zero-point expansion."]}, "run_times": {"this_property": ["HSE06 single point with band energies (70 atoms, 12 k-points, bands at 7 k-points): 62 s on 16 vCPUs (Intel Xeon).", "r²SCAN single point, 2 runs (70 atoms): 18 s (20 k-points) and 36 s (72 k-points) on 16 vCPUs (Intel Xeon).", "r²SCAN single point with band energies, 2 runs (70 atoms, 20 k-points): 43 s (bands at 30 k-points) and 1.7 min (bands at 75 k-points) on 16 vCPUs (Intel Xeon).", "r²SCAN+SOC single point with band energies (70 atoms, 20 k-points, with a search for the band edges over many further k-points): 3.2 min on 16 vCPUs (Intel Xeon).", "Together these used 2.0 vCPU-hours.", "Of these, the runs added for a study of the band edges with spin–orbit coupling (methods run: r²SCAN, r²SCAN+SOC) used 1.8 vCPU-hours.", "A calculation may also rest on runs that weren't added for it."]}}